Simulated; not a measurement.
{"formula": "(NH4)6Sb4(SO4)3F12", "space_group": "P3", "property": "the electronic and static permittivities, Born charges and optical vibrations at Γ", "method": {"name": "the dielectric response, starting from the crystal as relaxed in B3LYP", "program": "our DFT code", "run_in": "B3LYP", "as_run": ["Our DFT code calculated the response to a field by perturbation theory in B3LYP, for the relaxed crystal."], "by_quantity": ["birefringence: B3LYP, of the electrons alone, at long wavelengths; in size", "refractive index: B3LYP, of the electrons alone, at long wavelengths"], "in_general": "Perturbation theory gives the electronic permittivity and, except in most magnets, the Born charges. Where it can't take the ground state's functional, another stands in. Harmonic vibrations give the ions' part. Against measurements, r²SCAN's electronic permittivity was typically 5% off (HSE06's 2%), at worst 31% high or 66% low, and the top frequency 3%. Across 120 crystals, r²SCAN's static permittivity was typically 4% off below 20, and 21% above. Our DFT code gives the electrons' response and force constants. A repeat uses VASP. Our own scripts take slopes where runs give only forces or Berry phases, impose symmetry and sum rules, find the modes, and apply Gonze and Lee's formulas."}, "structure": {"cell": {"a": 17.709, "c": 7.662}, "sites": [["N", "3d", 0.0389, 0.2808, 0], ["N", "3d", 0.0738, 0.4806, 0.6811], ["N", "3d", 0.1094, 0.7314, 0.4722], ["N", "3d", 0.2639, 0.2163, 0.7907], ["N", "3d", 0.3913, 0.1089, 0.3533], ["N", "3d", 0.4483, 0.3907, 0.16], ["H", "3d", 0.0047, 0.5612, 0.1678], ["H", "3d", 0.0462, 0.255, 0.1138], ["H", "3d", 0.0097, 0.7911, 0.7605], ["H", "3d", 0.0666, 0.2654, 0.8983], ["H", "3d", 0.0717, 0.4769, 0.5463], ["H", "3d", 0.0621, 0.6705, 0.5111], ["H", "3d", 0.0857, 0.5402, 0.7246], ["H", "3d", 0.0698, 0.3478, 0.015], ["H", "3d", 0.1211, 0.4685, 0.7258], ["H", "3d", 0.0792, 0.7676, 0.4491], ["H", "3d", 0.1382, 0.7286, 0.3588], ["H", "3d", 0.1551, 0.7596, 0.5691], ["H", "3d", 0.2566, 0.1579, 0.7498], ["H", "3d", 0.2734, 0.2223, 0.9242], ["H", "3d", 0.2824, 0.026, 0.9753], ["H", "3d", 0.3168, 0.2656, 0.726], ["H", "3d", 0.3363, 0.1092, 0.3127], ["H", "3d", 0.3897, 0.0521, 0.3166], ["H", "3d", 0.389, 0.3339, 0.1685], ["H", "3d", 0.3954, 0.1138, 0.4864], ["H", "3d", 0.4457, 0.1606, 0.3018], ["H", "3d", 0.4191, -0.0142, 0.7255], ["H", "3d", 0.488, 0.3934, 0.261], ["H", "3d", 0.4779, 0.3943, 0.0434], ["Sb", "1a", 0, 0, -0.0125], ["Sb", "1b", "1/3", "2/3", 0.4803], ["Sb", "1c", "2/3", "1/3", 0.3739], ["Sb", "3d", 0.0253, 0.1614, 0.5151], ["Sb", "3d", 0.2088, 0.7115, 0.9586], ["Sb", "3d", 0.4962, 0.1836, 0.8732], ["S", "3d", 0.1301, 0.5084, 0.2187], ["S", "3d", 0.201, 0.1658, 0.2479], ["S", "3d", 0.4888, 0.3446, 0.6156], ["O", "3d", 0.0099, 0.8141, 0.42], ["O", "3d", 0.0167, 0.8755, 0.1351], ["O", "3d", 0.0538, 0.4472, 0.3224], ["O", "3d", 0.132, 0.4685, 0.0483], ["O", "3d", 0.1241, 0.5885, 0.1851], ["O", "3d", 0.2122, 0.0884, 0.2792], ["O", "3d", 0.2118, 0.5317, 0.3131], ["O", "3d", 0.2805, 0.2352, 0.165], ["O", "3d", 0.4089, 0.3497, 0.5928], ["O", "3d", 0.4651, 0.2509, 0.6244], ["O", "3d", 0.5328, 0.3872, 0.7825], ["O", "3d", 0.5486, 0.3863, 0.4658], ["F", "3d", 0.0664, 0.2666, 0.3754], ["F", "3d", 0.0968, 0.637, 0.8404], ["F", "3d", 0.0978, 0.0238, 0.8262], ["F", "3d", 0.1106, 0.2372, 0.6988], ["F", "3d", 0.1492, 0.7562, 0.0995], ["F", "3d", 0.2025, 0.4281, 0.7713], ["F", "3d", 0.2371, 0.6492, 0.6413], ["F", "3d", 0.2458, 0.056, 0.6333], ["F", "3d", 0.3807, 0.1586, 0.9631], ["F", "3d", 0.4296, 0.0893, 0.7053], ["F", "3d", 0.4776, 0.0884, 0.034], ["F", "3d", 0.5659, 0.2636, 0.2203]], "relaxed_in": "B3LYP", "starting_structure": "one from the Crystallography Open Database (Waskowska and Lis, Acta Crystallographica C (39,1983-), 1988), to which we added H by geometry, and in which we moved one misplaced Sb site"}, "values": {"electronic_permittivity": 2.32, "static_permittivity": null, "refractive_index": 1.524, "birefringence": 0.01, "lowest_optical_vibration_at_Γ_in_cm⁻¹": null, "highest_vibration_at_Γ_without_the_longitudinal_shift_in_cm⁻¹": null, "highest_vibration_at_Γ_with_the_longitudinal_shift_in_cm⁻¹": null}, "notes_on_the_results": {"notes": ["Our DFT code calculated the response to a field by perturbation theory in B3LYP, for the relaxed crystal.", "Electronic permittivity ε∞, with the ions held: 2.31 in the plane of a and b and 2.34 along c, with a mean of 2.32. Well below the gap and above the vibrations, the mean gives a refractive index of 1.524, and the birefringence is 0.010, with the higher index for a field along c.", "Born charges in e, as means over directions, with their range over an element's sites: N −0.64 to −0.56, H +0.42 to +0.59, Sb +3.41 to +3.66, S +3.65 to +3.68, O −1.67 to −1.58, F −1.19 to −1.01.", "The run for the vibrations at Γ was stopped at our time limit, so neither they nor the static permittivity are given."]}, "run_times": {"this_calculation": ["Our DFT code, B3LYP DFPT Γ-point phonons with their ground state, unfinished (183 atoms, 3 k-points): 20 h on 32 vCPUs (AMD EPYC).", "Our DFT code, B3LYP single point (183 atoms, 2 k-points): 2.3 min on 16 vCPUs (Intel Xeon).", "Our DFT code, B3LYP DFPT permittivity and Born charges with their ground state (183 atoms, 2 k-points): 63 min on 32 vCPUs (AMD EPYC).", "Together these used 674 vCPU-hours."]}}